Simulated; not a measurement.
{"series": "Permittivity and gap: perovskite ATiO₃ with 1 Sc for Ti and 1 interstitial H in 8 formula units, in the lowest arrangement found, stress-free", "what_changes": "A", "about": "These values are gathered from the members' own records, and the series may have further members that aren't given here. A pair of members is compared in the methods that have both. The methods disagree on it if two put it in opposite orders, each by more than any stated margin, and it's otherwise too close to tell if one is within that margin. Signs are counted likewise. A percentage is null where the mean size is within the margin. Agreement between methods doesn't show that they're right.", "quantities": [{"quantity": "1000 over the mean static permittivity", "methods_and_checks": [{"for": ["Ba"], "about": "DFT in VASP at 0 K, in small ordered cells, from structures that the learned potential PET-MAD proposed. Each functional has its own relaxations. A ferroelectric cell's permittivity is that of one frozen domain. So a dopant or strain that makes it more polar can lower it here, and yet raise it at room temperature, by bringing the Curie point nearer. No such permittivity has a check against measurements. Of the checks against measurements that bear on such cells, r²SCAN+rVV10 passed 2 and missed 3, as the members' records say. It missed the check of changes with doping and alloying. A doped cell is one arrangement in one shape of cell, either of which can decide the sign of a change."}, {"for": ["Ca"], "about": "DFT in VASP at 0 K, in small ordered cells, from structures that the learned potential PET-MAD proposed. Each functional has its own relaxations. A ferroelectric cell's permittivity is that of one frozen domain. So a dopant or strain that makes it more polar can lower it here, and yet raise it at room temperature, by bringing the Curie point nearer. No such permittivity has a check against measurements. Of the checks against measurements that bear on such cells, r²SCAN+rVV10 passed 2 and missed 3, as the members' records say. It missed the check of changes with doping and alloying. A doped cell is one arrangement in one shape of cell, either of which can decide the sign of a change. Undoped CaTiO₃'s permittivity in r²SCAN+rVV10 is about 290 to 590 along its axes, against a measured 170 at room temperature (quoted by Železný and others)."}, {"for": ["Sr"], "about": "DFT in VASP at 0 K, in small ordered cells, from structures that the learned potential PET-MAD proposed. Each functional has its own relaxations. A ferroelectric cell's permittivity is that of one frozen domain. So a dopant or strain that makes it more polar can lower it here, and yet raise it at room temperature, by bringing the Curie point nearer. No such permittivity has a check against measurements. Of the checks against measurements that bear on such cells, r²SCAN+rVV10 passed 2 and missed 3, as the members' records say. It missed the check of changes with doping and alloying. A doped cell is one arrangement in one shape of cell, either of which can decide the sign of a change. Undoped SrTiO₃ is slightly ferroelectric here in r²SCAN+rVV10 and PBEsol, but not in the LDA, so a change that undoes this can raise its permittivity. The real crystal isn't polar even when cold, because of its ions' quantum motion, which is left out here."}], "agreement": {"margin": 0.4, "all methods": {"on_each_pair's_order": {"agree": 3, "disagree": 0}}}}, {"quantity": "the permittivity between fields of ±1 MV/cm along the most polarisable axis", "methods_and_checks": ["DFT in VASP at 0 K, in small ordered cells, from structures that the learned potential PET-MAD proposed. Each functional has its own relaxations. Of the checks against measurements that bear on such cells, r²SCAN+rVV10 passed none and missed 1, as the members' records say. A doped cell is one arrangement in one shape of cell, either of which can decide the sign of a change."], "agreement": {"margin": 3.7, "all methods": {"on_each_pair's_order": {"agree": 1, "disagree": 1, "too_close_to_tell": 1}}}}, {"quantity": "the gap, in eV", "methods_and_checks": ["DFT in VASP at 0 K, in small ordered cells, from structures that the learned potential PET-MAD proposed. Each functional has its own relaxations, but for the hybrids and any G₀W₀, which are on the r²SCAN+rVV10 structures. Of the checks against measurements that bear on such cells, HSE06 passed 1 and missed none, as the members' records say. A doped cell is one arrangement in one shape of cell, either of which can decide the sign of a change."], "agreement": {"margin": 0.02, "all methods": {"on_each_pair's_order": {"agree": 3, "disagree": 0}}}}]}